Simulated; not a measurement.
{"formula": "Li2HgGa2Cl6", "space_group": "P-1", "property": "band gap", "method": {"name": "HSE06, without phonons or spin–orbit coupling, but for the values that name the coupling", "program": "dft", "known_error": "In our tests on 31 oxides and halides of Zn, Cd, Ga, In, Ge, Sn or Sb, HSE06's gap was nearly always narrower than the measured one, by 0.55 eV on average."}, "notes": ["The change that spin–orbit coupling makes to the gap is from HSE06 made self-consistent with it.", "Coordinates of k are in the reciprocal axes of the conventional cell."], "values": {"band_gap_eV": 3.88, "gap_type": "indirect", "valence_top_at": "zone-boundary point k = (0.5, 0.5, 0)", "conduction_bottom_at": "zone-boundary point k = (0, 0.5, 0.5)", "least_direct_gap_eV": 4.06, "least_direct_gap_at": "zone-boundary point k = (0, 0.5, 0.5)", "band_gap_with_spin_orbit_eV": 3.86, "least_direct_gap_with_spin_orbit_eV": 4.04}, "structure": {"cell": {"a": 6.266, "b": 6.406, "c": 8.587, "alpha": 68.73, "beta": 73.68, "gamma": 73.73}, "sites": [["Li", "2i", 0.172, 0.2925, 0.1428], ["Hg", "1a", 0, 0, 0], ["Ga", "2i", 0.4693, 0.5866, 0.3557], ["Cl", "2i", 0.1673, 0.5248, 0.3055], ["Cl", "2i", 0.2545, 0.5386, 0.8488], ["Cl", "2i", 0.4425, 0.9657, 0.2606]], "relaxed_in": "r²SCAN+rVV10", "starting_structure": "a calculated one from the Alexandria database"}, "ground_state": {"method": "r²SCAN+rVV10", "program": "dft", "energy_above_hull_meV_per_atom": 109, "band_gap_eV": 3.4, "band_gap_with_spin_orbit_eV": 3.38, "magnetic_order": "none"}, "run_times": {"this_property": ["HSE06 single point with band energies, 2 runs (11 atoms, 18 k-points): 11 s (bands at 2 k-points) and 17 s (bands at 7 k-points) on 16 vCPUs (Intel Xeon).", "HSE06+SOC single point with band energies (11 atoms, 18 k-points, bands at 2 k-points): 96 s on 16 vCPUs (Intel Xeon).", "Together these used 33 vCPU-minutes."]}}